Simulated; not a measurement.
{"formula": "CdZnSi2As4", "space_group": "I-4", "property": "Seebeck coefficient against doping and temperature", "of": {"carriers": "electrons"}, "method": {"name": "Boltzmann equation at a constant relaxation time, on r²SCAN's bands with spin–orbit coupling", "program": "The DFT code and BoltzTraP2 26.3.1"}, "notes": ["BoltzTraP2 interpolated the bands from 321 k-points that symmetry leaves distinct, and misses further points near the edges by about 2 meV.", "Each mass is that of one parabolic band with as many electrons and the same conductivity or Seebeck coefficient.", "The values without an axis are for grains of all orientations side by side.", "While one sign of carrier conducts, the coefficient depends on how the relaxation time changes with energy, and not on its length. The second set of values has scattering in proportion to the density of states, which in doped crystals missed measurements by more, nearly always falling short, and sometimes had the wrong sign.", "Doping only moves the Fermi level in the static crystal's bands, which is crude at 10²¹ per cm³. Phonon drag and polarons are left out, and whether the crystal can be so doped or so heated isn't calculated.", "The remaining notes are on the crystal's structure and ground state.", "The gap in r²SCAN is typically 20 to 30% too narrow, by our tests."], "caution": "Some of these results are doubtful; see the notes after them.", "structure": {"cell": {"a": 5.754, "c": 10.965}, "sites": [["Cd", "2a", 0, 0, 0], ["Zn", "2c", 0, 0.5, 0.25], ["Si", "2b", 0, 0, 0.5], ["Si", "2d", 0, 0.5, 0.75], ["As", "8g", 0.2232, 0.2391, 0.63]], "relaxed_in": "r²SCAN", "starting_structure": "a calculated one from the Open Quantum Materials Database"}, "values": {"net_doping_per_cm3": [1e+18, 1e+19, 1e+20, 1e+21], "seebeck_coefficient_microvolt_per_K": {"300 K": [-223, -120, -77, -44], "600 K": [-410, -252, -160, -87], "900 K": [-560, -375, -231, -119]}, "seebeck_coefficient_with_scattering_by_density_of_states_microvolt_per_K": {"300 K": [-147, 2, 5, -14], "600 K": [-257, -81, 3, -16], "900 K": [-356, -168, -30, -15]}, "seebeck_coefficient_by_axis_microvolt_per_K": {"a": {"300 K": [-224, -123, -78, -44], "600 K": [-414, -255, -160, -87], "900 K": [-562, -376, -231, -121]}, "c": {"300 K": [-219, -115, -73, -45], "600 K": [-402, -245, -162, -86], "900 K": [-556, -372, -233, -115]}}, "conductivity_over_relaxation_time_1e18_per_ohm_m_s": {"300 K": [0.24, 1.8, 11, 75], "600 K": [0.16, 1.4, 10, 72], "900 K": [0.11, 1.1, 9.1, 67]}, "conductivity_over_relaxation_time_by_axis_1e18_per_ohm_m_s": {"a": {"300 K": [0.25, 1.9, 12, 78], "600 K": [0.17, 1.5, 11, 76], "900 K": [0.12, 1.2, 9.7, 71]}, "c": {"300 K": [0.23, 1.7, 8.9, 69], "600 K": [0.15, 1.3, 8.5, 65], "900 K": [0.098, 0.94, 7.8, 59]}}, "undoped_seebeck_coefficient_microvolt_per_K": {"900 K": -356}, "undoped_seebeck_coefficient_with_scattering_by_density_of_states_microvolt_per_K": {"900 K": -651}, "undoped_seebeck_coefficient_by_axis_microvolt_per_K": {"a": {"900 K": -399}, "c": {"900 K": -263}}, "undoped_conductivity_over_relaxation_time_1e18_per_ohm_m_s": {"900 K": 0.0024}, "undoped_conductivity_over_relaxation_time_by_axis_1e18_per_ohm_m_s": {"a": {"900 K": 0.0025}, "c": {"900 K": 0.0023}}, "undoped_carriers_of_each_sign_per_cm3": {"900 K": 1.5e+16}, "fermi_level_above_the_conduction_band_bottom_eV": {"300 K": [0.01, 0.11, 0.26, 0.48], "600 K": [-0.08, 0.05, 0.22, 0.46], "900 K": [-0.22, -0.04, 0.16, 0.43]}, "conductivity_mass_in_electron_masses": {"300 K": [0.12, 0.15, 0.26, 0.38], "600 K": [0.17, 0.2, 0.28, 0.39], "900 K": [0.25, 0.26, 0.31, 0.42]}, "seebeck_mass_in_electron_masses": {"300 K": [0.12, 0.21, 0.57, 1.5], "600 K": [0.26, 0.35, 0.72, 1.5], "900 K": [0.56, 0.61, 0.9, 1.5]}, "highest_power_factor_over_relaxation_time_1e10_W_per_m_K2_s": {"300 K": 16, "600 K": 54, "900 K": 96}, "doping_at_that_power_factor_per_cm3": {"300 K": 5e+20, "600 K": 1e+21, "900 K": 1e+21}, "seebeck_coefficient_at_that_power_factor_microvolt_per_K": {"300 K": -60, "600 K": -87, "900 K": -119}, "with_a_coefficient_of_at_least_100_microvolt_per_K": {"highest_power_factor_over_relaxation_time_1e10_W_per_m_K2_s": {"300 K": 4.1, "600 K": 53}, "doping_at_that_power_factor_per_cm3": {"300 K": 3e+19, "600 K": 7e+20}, "seebeck_coefficient_at_that_power_factor_microvolt_per_K": {"300 K": -100, "600 K": -101}}, "gap_of_these_bands_eV": 1.24}, "ground_state": {"method": "r²SCAN", "program": "dft", "energy_above_hull_meV_per_atom": 12, "magnetic_order": "none"}, "notes_on_the_results": {"notes": ["The bands have a gap of 1.24 eV, against a gap of 1.30 eV without spin–orbit coupling.", "Within 0.3 eV of their bottom, the conduction bands have minima at Γ (one valley), at the zone-boundary point k = (0.5, 0.5, 0) (2 valleys, 0.13 eV higher) and at Γ (one valley, 0.26 eV higher). Here k is in the reciprocal axes of the conventional cell. Valleys with a barrier of under 15 meV between them count as one.", "The undoped values hang on the gap, and the coefficient above all on the assumption that electrons and holes have the same relaxation time. At 900 K they hold only for a perfect crystal, since a real one's defects can outnumber so few carriers. At 300 and 600 K the gap is too wide for the sums to give them.", "The highest power factor is sought among the dopings of 10¹⁷ to 10²¹ per cm³ that give the coefficient the carriers' own sign, and leave the Fermi level within 0.5 eV of the gap. At 600 and 900 K it is still rising at one of those limits. At 300 and 600 K its coefficient is under 100 μV/K in size, so the carriers' own conduction of heat would leave a poor thermoelectric."], "on_the_method": {"known_error": "In our only tests with gaps over 1 eV in r²SCAN, on three oxides and TiCoSb, whose gaps reach 2.2 eV, it fell short of all 14 measured coefficients, typically by a third."}}, "run_times": {"this_property": ["r²SCAN+SOC single point with band energies, 4 runs (8 atoms, 4×4×4 k-mesh): from 15 s (bands at 21 k-points) to 49 s (bands at 160 k-points) on 16 vCPUs (AMD EPYC), summing to 2.0 min.", "BoltzTraP2, band interpolation and Boltzmann transport (8 atoms, 14 bands, 321 irreducible k-points): 14 s on 4 vCPUs (AMD EPYC).", "BoltzTraP2, band interpolation and search for valleys (8 atoms, 14 bands, 321 irreducible k-points): 12 s on 4 vCPUs (AMD EPYC).", "Together these used 34 vCPU-minutes."]}}